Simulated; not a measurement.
{"property": "binding energies and charge levels of a defect pair", "host": "bixbyite Sc₂O₃", "formula": "Sc2O3", "space_group": "Ia-3", "defect": "Al on a site of Sc next to a vacancy of O", "symbol": "Al_Sc–v_O", "method": "The defects' values and the gaps are calculated by DFT, and not measured. The main ones are the hybrid HSE06's, with PBE0's and r²SCAN's beside them where those were obtained. The program is the DFT code, a plane-wave PAW code, at 420 eV, with one mean-value k-point in each supercell. In every functional the cell is held at r²SCAN's lattice, and the host's sites and the distances between them are r²SCAN's. At each charge r²SCAN relaxed many starts in the small cell (sites, bonds made or broken, spins and random moves), and the best of those in the main cell. HSE06 then relaxed the best few at the charges that might be stable, with further starts where a carrier might settle on one atom. PBE0, whose gap is wider, relaxed HSE06's lowest states again. Charged cells have Kumagai and Oba's correction (Phys. Rev. B 89, 195205), by our own code, with the static permittivity. Band edges are the perfect crystal's in the same functional, a hybrid's from a coarse mesh plus r²SCAN's change to a fine one, and they aren't shifted to the measured gap. As a check of the size, r²SCAN's lowest structures were relaxed again in the large cell. There is no spin–orbit coupling, dispersion term or vibrational energy. Each run's spin is collinear and fixed. Open shells with no net spin were tried only on dangling bonds in a covalent crystal, or where some moments had turned over by themselves. Holes on separate anions were mostly tried only with parallel spins, so their net spin is undecided.", "known_error": "Against 60 measured levels of pairs, most of them in Si and none a deep one in an oxide, this method's HSE06 missed by 0.09 eV on average and by at most 0.42, so close levels or spins may be in the wrong order, and 14 of the 60 came out metastable or at or beyond a band's edge. Against 18 measured binding energies HSE06 missed by 0.21 eV on average and by at most 0.74, nearly always binding too strongly. Other functionals' values weren't checked against measurements. Levels in wide-gap oxides and nitrides are probably less sure, since they move with the share of exact exchange. The large cell moved about 95% of r²SCAN's levels and bindings by 0.09 eV or less, though it tends to move a layered host's further. Searching 61 defects again, with three times the random moves, found a lower state in HSE06 for 5 of them, by 0.2 to 0.5 eV, and at 7 of 183 stable charges.", "definitions": "The two parts are nearest neighbours of their kinds of site, and an interstitial lies beside its partner or on an atom beside it. A binding energy is the separate parts' energy less the pair's, so it's positive where they attract. At a fixed charge the parts share it in the cheapest way that their counted states allow, which may leave a hole (h⁺) or an electron (e⁻) to the crystal. At a given Fermi level each has its own stable charge, and electrons come and go at that level. A neutral defect is the lowest of its neutral state and its charged ones with their carriers given to the crystal, at the band's edge or self-trapped. Each charge has the lowest sites, shape and spin that were found for it, so a level may join states on unlike sites. Levels are thermodynamic. Stable charges, structures and unlabelled values are HSE06's. A level at or just beyond an edge is of a localised state, and may lie inside the real gap, above all where HSE06's is too narrow. Another functional's values are for the same charges, from its own valence band, and may lie outside its own gap. They're left out where no such state was obtained in it, or its lowest isn't counted. A state isn't counted if a carrier has over 30% of its weight spread on the far half of the atoms, so shallow, hydrogen-like levels are missing, and such a donor or acceptor shows as charged across the gap. Nor is one in which the host breaks down at an extreme charge, by joining its anions with more holes than the parts bring or by further atoms leaving their sites, though most that have a milder charge's shape do count, as do most pairs with v_O at +2. Such states weren't searched in full. A state's energy is its cell's less the perfect cell's, with its electrons exchanged at the valence band's top and no reservoir for its atoms. Its nearest atoms are in Å from its middle. An atom's moment is the spin in its share of the cell, which can be a neighbour's dangling bond's. A small v is a vacancy.", "notes_with_values_in_HSE06_unless_they_name_another_method": ["Some of these results are doubtful; see the notes after them."], "band_gap_eV": {"HSE06": 5.7, "PBE0": 6.45, "r2SCAN": 4.44}, "binding_energies": {"at_fixed_charge": [{"reaction": "Al_Sc(0) + v_O(+2) → Al_Sc–v_O(+2)", "binding_eV": {"HSE06": 0.61, "PBE0": 0.61, "r2SCAN": 0.6, "r2SCAN_in_the_large_cell": 0.55}}, {"reaction": "Al_Sc(0) + v_O(+1) → Al_Sc–v_O(+1)", "binding_eV": {"HSE06": 0.25, "PBE0": 0.25, "r2SCAN": 0.24, "r2SCAN_in_the_large_cell": 0.22}}, {"reaction": "Al_Sc(0) + v_O(0) → Al_Sc–v_O(0)", "binding_eV": {"HSE06": 0.07, "PBE0": 0.07, "r2SCAN": 0.07, "r2SCAN_in_the_large_cell": 0.07}}, {"reaction": "Al_Sc(0) + v_O(-1) → Al_Sc–v_O(-1)", "binding_eV": {"HSE06": 0.06, "PBE0": 0.06, "r2SCAN": 0.04, "r2SCAN_in_the_large_cell": 0.03}}], "by_fermi_level_in_HSE06": [{"fermi_level": "the host's own trapped hole's", "reaction": "Al_Sc(+1) + v_O(+2) + e⁻ → Al_Sc–v_O(+2)", "binding_eV": {"HSE06": 0.31}}, {"fermi_level": "mid-gap", "reaction": "Al_Sc(0) + v_O(+2) → Al_Sc–v_O(+2)", "binding_eV": {"HSE06": 0.61}}, {"fermi_level": "the conduction band's bottom", "reaction": "Al_Sc(-1) + v_O(-1) → Al_Sc–v_O(-1) + e⁻", "binding_eV": {"HSE06": -0.06}}], "between_neutral_defects_in_HSE06": {"binding_eV": {"HSE06": 0.07}, "with_their_carriers_in_the_crystal": []}, "further_apart_in_r2SCAN": {"charge": 2, "about": "Some pairings beyond nearest neighbours, on the nearest pair's kinds of site, each relaxed once at its spin, with no search. A negative energy means that it's bound more strongly.", "pairings": [{"sites_apart_Å": 3.68, "energy_above_the_nearest_pair_eV": {"r2SCAN": 0.9}}, {"sites_apart_Å": 3.9, "energy_above_the_nearest_pair_eV": {"r2SCAN": 0.79}}, {"sites_apart_Å": 4.16, "energy_above_the_nearest_pair_eV": {"r2SCAN": 0.8}}, {"sites_apart_Å": 4.17, "energy_above_the_nearest_pair_eV": {"r2SCAN": 0.8}}, {"sites_apart_Å": 4.18, "energy_above_the_nearest_pair_eV": {"r2SCAN": 0.88}}, {"sites_apart_Å": 4.2, "energy_above_the_nearest_pair_eV": {"r2SCAN": 0.83}}, {"sites_apart_Å": 4.65, "energy_above_the_nearest_pair_eV": {"r2SCAN": 0.89}}, {"sites_apart_Å": 4.8, "energy_above_the_nearest_pair_eV": {"r2SCAN": 0.41}}]}}, "stable_charges_in_HSE06": [2, 1, 0, -1], "charge_transition_levels": [{"transition": "(+2/+1)", "above_valence_band_eV": {"HSE06": 3.79, "PBE0": 4.17, "r2SCAN": 3.01, "r2SCAN_in_the_large_cell": 3.02}, "below_conduction_band_in_HSE06_eV": 1.9}, {"transition": "(+1/0)", "above_valence_band_eV": {"HSE06": 4.4, "PBE0": 4.78, "r2SCAN": 3.65, "r2SCAN_in_the_large_cell": 3.64}, "below_conduction_band_in_HSE06_eV": 1.3}, {"transition": "(0/-1)", "above_valence_band_eV": {"HSE06": 5.47, "PBE0": 5.86, "r2SCAN": 4.57, "r2SCAN_in_the_large_cell": 4.57}, "below_conduction_band_in_HSE06_eV": 0.23}], "levels_at_or_just_beyond_an_edge_in_HSE06": [{"transition": "(-1/-2)", "above_valence_band_eV": {"HSE06": 5.71, "PBE0": 6.1, "r2SCAN": 4.86}, "below_conduction_band_in_HSE06_eV": -0.01, "below_conduction_band_in_PBE0_eV": 0.35}], "parts_alone": {"Al_Sc": {"stable_charges_in_HSE06": [1, 0, -1], "charge_transition_levels": [{"transition": "(+1/0)", "above_valence_band_eV": {"HSE06": 0.49, "PBE0": 0.87, "r2SCAN": -0.14, "r2SCAN_in_the_large_cell": -0.15}, "below_conduction_band_in_HSE06_eV": 5.21}, {"transition": "(0/-1)", "above_valence_band_eV": {"HSE06": 5.58, "PBE0": 5.97, "r2SCAN": 4.69, "r2SCAN_in_the_large_cell": 4.69}, "below_conduction_band_in_HSE06_eV": 0.12}]}, "v_O": {"stable_charges_in_HSE06": [2, 1, 0, -1], "charge_transition_levels": [{"transition": "(+2/+1)", "above_valence_band_eV": {"HSE06": 3.44, "PBE0": 3.81, "r2SCAN": 2.65, "r2SCAN_in_the_large_cell": 2.69}, "below_conduction_band_in_HSE06_eV": 2.26}, {"transition": "(+1/0)", "above_valence_band_eV": {"HSE06": 4.22, "PBE0": 4.6, "r2SCAN": 3.48, "r2SCAN_in_the_large_cell": 3.49}, "below_conduction_band_in_HSE06_eV": 1.48}, {"transition": "(0/-1)", "above_valence_band_eV": {"HSE06": 5.45, "PBE0": 5.85, "r2SCAN": 4.54, "r2SCAN_in_the_large_cell": 4.53}, "below_conduction_band_in_HSE06_eV": 0.24}], "levels_at_or_just_beyond_an_edge_in_HSE06": [{"transition": "(-1/-2)", "above_valence_band_eV": {"HSE06": 5.73, "PBE0": 6.13, "r2SCAN": 4.87, "r2SCAN_in_the_large_cell": 4.86}, "below_conduction_band_in_HSE06_eV": -0.04, "below_conduction_band_in_PBE0_eV": 0.33}]}}, "states": [{"method": "HSE06", "charge": 2, "stable_for_fermi_levels_eV": [0.0, 3.79], "net_spin_μB": 0, "structure": "One Al lies 0.33 Å from a 6-fold site of Sc, with 5 O at 1.83 to 1.96 Å. A 4-fold site of O is empty, 2.45 Å from the Al.", "energy_eV": {"HSE06": 2163.396}, "of_which_Kumagai_Oba_correction_eV": 0.16, "nearest_atoms": ["Al 0.41 0.75 0.88", "O -0.32 1.84 2.15", "O 1.77 -0.28 1.69", "O 1.74 1.44 -0.29", "O -0.73 -0.68 1.50", "O -0.78 1.59 -0.42", "Sc 0.77 -2.43 -1.92", "Sc -1.92 -1.96 0.39", "Sc -1.97 0.67 -1.87", "O -0.50 -3.20 -0.43", "O 1.59 -0.76 -2.65", "O -3.03 -0.42 -0.45"], "next_state_found": {"method": "HSE06", "higher_by_eV": {"HSE06": 0.05}, "net_spin_μB": 0, "structure": "One Al lies on a 6-fold site of Sc, with 5 O at 1.80 to 1.94 Å. A 4-fold site of O is empty, 2.40 Å from the Al."}}, {"method": "HSE06", "charge": 1, "stable_for_fermi_levels_eV": [3.79, 4.4], "net_spin_μB": 1, "structure": "One Al lies on a 6-fold site of Sc, with 5 O at 1.84 to 1.95 Å. A 4-fold site of O is empty, 2.34 Å from the Al. Its largest moments, in μB, are 0.23 on Sc, 0.23 on Sc and 0.16 on Sc.", "energy_eV": {"HSE06": 2167.191}, "of_which_Kumagai_Oba_correction_eV": -0.021, "nearest_atoms": ["Al -0.51 0.77 0.72", "O -1.30 1.97 1.86", "O 0.80 -0.20 1.74", "O 0.83 1.76 -0.26", "O -1.68 1.44 -0.68", "O -1.73 -0.58 1.41", "Sc -0.47 -1.90 -2.31", "Sc 2.10 -1.50 0.61", "Sc 1.70 0.67 -1.89", "O 0.96 -0.68 -3.29", "O 3.14 -0.33 -0.80", "O -1.33 -2.86 -0.73"], "next_state_found": {"method": "HSE06", "higher_by_eV": {"HSE06": 0.05}, "net_spin_μB": 1, "structure": "One Al lies on a 6-fold site of Sc, with 5 O at 1.85 to 1.97 Å. A 4-fold site of O is empty, 2.39 Å from the Al. Its largest moments, in μB, are 0.25 on Sc, 0.22 on Sc and 0.16 on Sc."}}, {"method": "HSE06", "charge": 0, "stable_for_fermi_levels_eV": [4.4, 5.47], "net_spin_μB": 0, "structure": "One Al lies on a 6-fold site of Sc, with 5 O at 1.91 to 1.98 Å. A 4-fold site of O is empty, 2.20 Å from the Al.", "energy_eV": {"HSE06": 2171.588}, "of_which_Kumagai_Oba_correction_eV": 0, "nearest_atoms": ["Al -0.49 0.72 0.67", "O -1.29 1.98 1.87", "O 0.83 1.87 -0.22", "O 0.78 -0.17 1.87", "O -1.71 1.51 -0.67", "O -1.77 -0.56 1.47", "Sc -0.45 -1.80 -2.19", "Sc 2.00 -1.43 0.61", "Sc 1.63 0.68 -1.79", "O 0.93 -0.62 -3.30", "O 3.15 -0.26 -0.76", "O -1.39 -2.85 -0.68"], "next_state_found": {"method": "HSE06", "higher_by_eV": {"HSE06": 0.13}, "net_spin_μB": 0, "structure": "One Al lies on a 6-fold site of Sc, with 5 O at 1.87 to 2.08 Å. A 4-fold site of O is empty, 2.26 Å from the Al."}}, {"method": "HSE06", "charge": -1, "stable_for_fermi_levels_eV": [5.47, 5.7], "net_spin_μB": 1, "structure": "One Al lies on a 6-fold site of Sc, with 5 O at 1.95 to 2.00 Å. A 4-fold site of O is empty, 2.15 Å from the Al. Its largest moments, in μB, are 0.29 on Sc and 0.14 on Sc.", "energy_eV": {"HSE06": 2177.057}, "of_which_Kumagai_Oba_correction_eV": 0.209, "nearest_atoms": ["Al 0.70 0.65 -0.48", "O 1.98 1.88 -1.29", "O -0.16 1.90 0.78", "O 1.92 -0.20 0.84", "O 1.56 -0.66 -1.72", "O -0.55 1.51 -1.78", "Sc -1.80 -2.09 -0.38", "Sc -1.44 0.57 1.93", "Sc 0.70 -1.77 1.61", "O -0.61 -3.29 0.93", "O -0.24 -0.74 3.14", "O -2.84 -0.65 -1.44"], "next_state_found": {"method": "HSE06", "higher_by_eV": {"HSE06": 0.06}, "net_spin_μB": 1, "structure": "One Al lies on a 6-fold site of Sc, with 5 O at 1.89 to 1.97 Å. A 4-fold site of O is empty, 2.22 Å from the Al. Its largest moments, in μB, are 0.21 on Sc and 0.21 on Sc."}}, {"method": "HSE06", "charge": -2, "stable_for_fermi_levels_eV": null, "net_spin_μB": 0, "structure": "One Al lies on a 6-fold site of Sc, with 5 O at 1.98 to 2.02 Å. A 4-fold site of O is empty, 2.10 Å from the Al.", "energy_eV": {"HSE06": 2182.766}, "of_which_Kumagai_Oba_correction_eV": 0.62}, {"method": "HSE06", "charge": -3, "stable_for_fermi_levels_eV": null, "net_spin_μB": 1, "structure": "One Al lies on a 6-fold site of Sc, with 5 O at 1.88 to 2.00 Å. A 4-fold site of O is empty, 2.15 Å from the Al. Its largest moments, in μB, are 0.30 on Sc and 0.11 on Sc.", "energy_eV": {"HSE06": 2188.555}, "of_which_Kumagai_Oba_correction_eV": 1.167}, {"method": "HSE06", "charge": -4, "stable_for_fermi_levels_eV": null, "net_spin_μB": 0, "structure": "One Al lies on a 6-fold site of Sc, with 5 O at 1.88 to 2.02 Å. A 4-fold site of O is empty, 2.10 Å from the Al.", "energy_eV": {"HSE06": 2194.577}, "of_which_Kumagai_Oba_correction_eV": 1.904}, {"method": "HSE06", "charge": -6, "stable_for_fermi_levels_eV": null, "net_spin_μB": 0, "structure": "One Al lies on a 6-fold site of Sc, with 5 O at 1.90 to 2.09 Å. A 4-fold site of O is empty, 2.14 Å from the Al.", "energy_eV": {"HSE06": 2207.33}, "of_which_Kumagai_Oba_correction_eV": 3.708}], "search": {"charges_tried": [-6, -5, -4, -3, -2, -1, 0, 1, 2], "r2SCAN_relaxations_in_the_small_cell": 460, "r2SCAN_relaxations_in_the_main_cell": 46, "HSE06_relaxations": 25}, "host_crystal": {"lattice": "relaxed in r²SCAN", "primitive_cell_Å": ["4.9176 4.9176 4.9176", "4.9176 -4.9176 -4.9176", "-4.9176 4.9176 -4.9176"], "atoms_Å": ["Sc 0.0000 0.0000 0.0000", "Sc 0.0000 4.9176 0.0000", "Sc 0.0000 0.0000 -4.9176", "Sc 4.9176 0.0000 0.0000", "Sc -2.1054 4.9176 -2.4588", "Sc 7.0231 0.0000 -2.4588", "Sc 2.1054 0.0000 -2.4588", "Sc 2.8122 4.9176 -2.4588", "Sc 2.4588 2.8122 0.0000", "Sc 2.4588 2.1054 -4.9176", "Sc 7.3764 2.1054 0.0000", "Sc -2.4588 2.8122 -4.9176", "Sc 0.0000 2.4588 -7.0231", "Sc 4.9176 2.4588 2.1054", "Sc 4.9176 2.4588 -2.8122", "Sc 0.0000 2.4588 -2.1054", "O 0.9392 1.3915 -3.6275", "O 3.9784 3.5261 -1.2901", "O -0.9392 3.5261 -3.6275", "O 5.8568 1.3915 -1.2901", "O 0.9392 8.4438 -1.2901", "O 3.9784 -3.5261 -3.6275", "O -0.9392 6.3091 -1.2901", "O 5.8568 -1.3915 -3.6275", "O 1.2901 5.8568 -3.5261", "O 3.6275 -0.9392 -1.3915", "O 1.2901 3.9784 -1.3915", "O 3.6275 0.9392 -3.5261", "O 3.6275 5.8568 3.5261", "O 1.2901 -0.9392 -8.4438", "O 3.6275 3.9784 1.3915", "O 1.2901 0.9392 -6.3091", "O 1.3915 6.2077 0.9392", "O 3.5261 -1.2901 -5.8568", "O 3.5261 6.2077 -0.9392", "O 1.3915 -1.2901 -3.9784", "O 3.5261 3.6275 -3.9784", "O 1.3915 1.2901 -0.9392", "O 1.3915 3.6275 -5.8568", "O 3.5261 1.2901 0.9392"], "static_permittivity_in_r2SCAN_xx_yy_zz": [15.6, 15.6, 15.6], "supercells": {"small": {"atoms": 80, "nearest_image_Å": 9.8}, "main": {"atoms": 160, "nearest_image_Å": 13.9, "matrix": [[1, 2, 1], [-2, -1, -1], [-1, 0, 1]], "k_point": [-0.02, -0.23, 0.5]}, "large": {"atoms": 320, "nearest_image_Å": 17}}}, "notes_on_the_results": {"notes_with_values_in_HSE06_unless_they_name_another_method": ["As the cell gives it, Al_Sc would also take the charge -2 within 0.3 eV of the conduction band. That isn't counted, as those electrons may be the host's own, and so may those of any level as near to that band.", "In HSE06 the host traps a hole by itself, 0.19 eV from the band's edge, so a further one that a defect holds no more than 0.05 eV deeper isn't counted."]}, "run_times": ["search of many r²SCAN relaxations, four at a time, in the small cell, 13 runs (79 to 80 atoms): 659 to 1,710 s each on 16 vCPUs (AMD EPYC).", "r²SCAN relaxation, in the main cell, 55 runs: 52 to 342 s each on 8 vCPUs (AMD EPYC, Intel Xeon).", "HSE06 band edges, in the primitive cell (40 atoms): 11 s on 32 vCPUs (AMD EPYC).", "r²SCAN band edges, in the primitive cell, 2 runs (40 atoms): 11 to 17 s each on 32 vCPUs (AMD EPYC).", "HSE06 relaxation, in the main cell, 26 runs: 6 to 21 s each on one H100.", "r²SCAN relaxation, in the large cell, 7 runs: 5 to 14 s each on one H100.", "PBE0 relaxation, in the main cell, 7 runs: 6 to 13 s each on one H100.", "PBE0 band edges, in the primitive cell (40 atoms): 13 s on 32 vCPUs (AMD EPYC)."]}